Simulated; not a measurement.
{"formula": "Sr4Ti3Nb2O15", "space_group": "R-3m", "property": "effective masses", "method": {"name": "r²SCAN without spin–orbit coupling or phonons, as the bare bands' conductivity masses, averaged over each edge's carriers at 300 K", "program": "The DFT code and BoltzTraP2 26.3.1", "known_error": "In our tests against HSE06 with spin–orbit coupling, r²SCAN's mean masses were 8% off for the electrons of 12 semiconductors and 13% off for the holes of nine, which were mostly too light."}, "notes": ["A carrier's mass is the harmonic mean over directions.", "The distance to the next band is the least at one k-point, among the states within 0.1 eV of the edge.", "Coordinates of k are in the reciprocal axes of the conventional cell.", "The remaining notes are on the crystal's structure and ground state.", "The gap in r²SCAN is typically 20 to 30% too narrow, by our tests."], "structure": {"cell": {"a": 5.551, "c": 34.091}, "sites": [["Sr", "6c", 0, 0, 0.0988], ["Sr", "6c", 0, 0, 0.3013], ["Ti", "3a", 0, 0, 0], ["Ti", "6c", 0, 0, 0.4], ["Nb", "6c", 0, 0, 0.2001], ["O", "9d", 0.5, 0, 0.5], ["O", "18h", 0.1634, 0.8366, 0.2357], ["O", "18h", 0.1666, 0.8334, 0.0331]], "relaxed_in": "r²SCAN", "starting_structure": "a calculated one from the Materials Project"}, "values": {"electron_mass_mₑ": 0.62, "electron_masses_by_direction_mₑ": {"in the ab plane": 0.61, "along c": 0.64}, "electron_density_of_states_mass_mₑ": 1.7, "effective_density_of_conduction_states_at_300_K_per_cm3": 5.5e+19, "conduction_bottom_at": "Γ", "distance_to_the_next_conduction_band_eV": 0.0, "hole_mass_mₑ": 2.3, "hole_masses_by_direction_mₑ": {"in the ab plane": 2.1, "along c": 2.6}, "hole_density_of_states_mass_mₑ": 4.4, "effective_density_of_valence_states_at_300_K_per_cm3": 2.3e+20, "valence_top_at": "zone-boundary point k = (0, 0, 1.5)", "distance_to_the_next_valence_band_eV": 0.0}, "ground_state": {"method": "r²SCAN", "program": "dft", "energy_above_hull_meV_per_atom": 31, "magnetic_order": "none"}, "notes_on_the_results": {"notes": ["Two bands meet at the conduction bottom."]}, "run_times": {"this_property": ["r²SCAN single point with band energies, 6 runs (24 atoms, 32 k-points): from 8 s (bands at 32 k-points) to 38 s (bands at 320 k-points) on 16 vCPUs (AMD EPYC), summing to 2.1 min.", "BoltzTraP2, band interpolation and Boltzmann transport (24 atoms, 12 bands, 572 irreducible k-points): 32 s on 4 vCPUs (AMD EPYC).", "Together these used 35 vCPU-minutes."]}}